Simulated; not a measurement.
{"material": "P4/mmm MnIr(112) on Pm-3m BaMoO₃(100)", "family": "joints between two conductors", "design": {"substrate": "BaMoO3", "film": "MnIr", "fit": 1}, "method": "Our DFT code. r²SCAN+rVV10 with PAW at 480 eV and a dipole correction, on two stoichiometric slabs that meet at one interface, in vacuum. Each slab is about 12 Å thick. The learned potential PET-MAD, with D3, thins the strained film, relaxes each slab's far face, and searches the placings of a few stored endings. It moves a magnetic metal, and some other magnets, only as a whole, and those thin as a usual metal does. For up to three pairs of endings, DFT then relaxes up to 6 Å on each side of the interface, with the rest of the film rigid, and the same atoms of each slab alone. The values are those of the pair with the highest work of separation less the cost of its two cuts, which is the potential's less what the bare slabs gain in DFT. The crystals were relaxed once beforehand in VASP's r²SCAN+rVV10, and PET-MAD ranked their faces.", "check_against_measurements": {"summary": "The works were compared with published values for 30 pairs. The 6 pairs of solid elements, whose values rest on estimated surface energies, were 0.27 J/m² off (root mean square), but the 24 of a metal on a carbide, nitride or boride, mostly measured as liquid drops and then raised by 28% (the median by which the solid metals' calculated surface energies exceed their liquids' measured surface tensions), were 1.3 J/m² too high on average, and their differences hardly beat predicting none (1.15 against 1.26 J/m²). The work functions of 41 faces, nearly all of elements, were 0.31 eV off, and 0.11 eV too low on average. Works between other compounds, and the distance, are unchecked. About a fifth of the library was added after this comparison: most of its magnets, ordered alloys and semimetals, every crystal of over 24 atoms, and those with Pr, Nd or a noble gas.", "properties": {"work of separation": {"bar": "missed, with an error in a change of 1.18 J/m², against a bar of 0.45 and 1.44 for predicting no change", "least_change_taken_as_resolved": "1.45 J/m²"}, "contact potential": {"bar": "missed, with an error in a change of 0.41 eV, against a bar of 0.30 and 0.82 for predicting no change", "least_change_taken_as_resolved": "0.45 eV"}}}, "no_result": "The electrons did not reach self-consistency.", "run_times": ["structure search with the learned potential PET-MAD and D3 (114 atoms): 226 s on 16 vCPUs (AMD EPYC).", "r²SCAN+rVV10 relaxation of a slab in our DFT code, 2 runs (60 to 114 atoms): 208 to 20,083 s each on 16 vCPUs (Intel Xeon).", "r²SCAN+rVV10 relaxation of a slab in our DFT code, 2 runs (54 to 114 atoms): 144 to 3,756 s each on 16 vCPUs (AMD EPYC, Intel Xeon).", "a step, with no result, 2 runs: 14,724 to 15,154 s each on 16 vCPUs (Intel Xeon).", "r²SCAN+rVV10 relaxation of a slab in our DFT code (60 atoms): 338 s on 16 vCPUs (Intel Xeon).", "r²SCAN+rVV10 single point of a slab in our DFT code, 2 runs (54 to 60 atoms): 69 to 106 s each on 16 vCPUs (Intel Xeon).", "r²SCAN+rVV10 single point of a slab in our DFT code (60 atoms): 859 s on 16 vCPUs (Intel Xeon)."]}